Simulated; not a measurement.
{"formula": "Ac2Au3Al4Ge", "space_group": "P-4m2", "property": "orbital make-up of the electronic states", "method": {"name": "r²SCAN, with Löwdin's projections of the states", "program": "our DFT code", "known_error": "In our tests on 61 crystals, our DFT code and VASP agreed within 0.05 eV on a centre and 1 point on a share nine times in ten, but another choice of orbitals often changes a share by 10 to 60% of itself, and typically moves a centre by 0.1 eV, or by 0.3 for an early metal's d and 0.7 for a metal's p."}, "notes": ["Our DFT code projects the states on free atoms' orbitals, made orthogonal by Löwdin's method, and our own script averages over energy, so counts and shares are approximate.", "A shell's centre is the mean energy of the middle 80% of its filled states, over all its element's atoms, and its marks are the means around their 10% and 90% points. Its count includes its share of the bonds, so a formally empty shell has one too.", "Energies are from the Fermi level, and states are counted down to −12 eV, or −17 for Ac 6d, Al 3p, Ge 4s and Ge 4p. A shell may have gaps between its marks, so its centre is a mean and needn't be a level. Weight in a distant band can pull a mark far out, and the centre too.", "Densities of states are of both spins, and are converged to about 5%, except beside narrow peaks and in dips. Those at the Fermi level are averaged over about 0.1 eV, so beside a steep edge they take in its tail.", "The rest of the states lies in shells that aren't named, such as most elements' outer s, or in no orbital, as between the atoms. Most metals' empty p shells aren't projected on, so their neighbours' counts and shares take in part of that weight.", "The d shell of Ac is wide enough to take in part of the neighbours' states, so its weight in the filled states and at the Fermi level can be too high.", "The f shell of Ac is empty in the free atom, so its count is mixed in from other states, and its weight in the filled states and at the Fermi level depends much on the projection.", "These states are calculated without spin–orbit coupling, which would split Au 5d."], "structure": {"cell": {"a": 4.538, "c": 10.538}, "sites": [["Ac", "2g", 0, 0.5, 0.2477], ["Au", "1a", 0, 0, 0], ["Au", "2g", 0, 0.5, 0.6276], ["Al", "1c", 0.5, 0.5, 0.5], ["Al", "1d", 0, 0, 0.5], ["Al", "2g", 0, 0.5, 0.8717], ["Ge", "1b", 0.5, 0.5, 0]], "relaxed_in": "r²SCAN", "starting_structure": "a calculated one from the Alexandria database"}, "values": {"filled_shells": {"Ac 6d": {"electrons_per_atom": 2.3, "centre_eV": -2.73, "lower_mark_eV": -7.3, "upper_mark_eV": -0.3}, "Ac 5f": {"electrons_per_atom": 0.4, "centre_eV": -3.27, "lower_mark_eV": -7.0, "upper_mark_eV": -0.5}, "Au 5d": {"electrons_per_atom": 9.5, "centre_eV": -5.39, "lower_mark_eV": -6.3, "upper_mark_eV": -4.3}, "Al 3p": {"electrons_per_atom": 2.2, "centre_eV": -3.32, "lower_mark_eV": -8.9, "upper_mark_eV": -0.5}, "Ge 4s": {"electrons_per_atom": 1.3, "centre_eV": -8.62, "lower_mark_eV": -10.5, "upper_mark_eV": -2.9}, "Ge 4p": {"electrons_per_atom": 2.8, "centre_eV": -3.51, "lower_mark_eV": -7.3, "upper_mark_eV": -0.9}}, "states_at_the_fermi_level_per_eV_per_atom": 0.36, "mean_states_per_eV_per_atom_in_ranges_from_the_fermi_level": {"−1.5 to 0 eV": 0.49, "−0.3 to 0 eV": 0.39, "0 to 0.3 eV": 0.35, "0 to 1.5 eV": 0.28}, "shares_at_the_fermi_level_percent": {"Al 3p": 34, "Ac 6d": 32, "Au 5d": 6, "Ge 4p": 6, "Ac 5f": 5, "Ge 4s": 1, "the rest": 15}, "states_at_the_fermi_level_per_eV_per_atom_of_its_element": {"Ac 6d": 0.59, "Ac 5f": 0.098, "Au 5d": 0.074, "Al 3p": 0.31, "Ge 4s": 0.047, "Ge 4p": 0.22}}, "ground_state": {"method": "r²SCAN", "program": "our DFT code", "energy_above_hull_meV_per_atom": 0, "magnetic_order": "none"}, "notes_on_the_results": {"notes": ["Within 1.5 eV of the Fermi level the density of states, per eV and atom and averaged over about 0.1 eV, is highest (0.62) at −0.90 eV. It stays above half of that from −2.03 to +0.28 eV, which reaches beyond those 1.5 eV. Within 1.5 eV of the Fermi level it is lowest (0.23) at +0.75 eV."]}, "run_times": {"this_property": ["Our DFT code, r²SCAN single point with density of states (10 atoms, 256 k-points, 1,575-point k-mesh for the density of states): 65 s on 16 vCPUs (Intel Xeon)."]}}